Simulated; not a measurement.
{"formula": "Cu2B2SeS3", "space_group": "C2", "property": "point defect", "of": {"defect": "S vacancy", "site": ["S", "4c", 0.2499, 0.7674, 0.3059]}, "method": {"name": "DD-RSH-CAM supercell at one k-point, with the atoms held where r²SCAN left them after a search in PBEsol, and corrected for its size", "program": "VASP 6.6.1, with our DFT code for the band gap and the permittivities, and pydefect 0.10.1 for the correction", "known_error": "Seven anion vacancies' levels were 0.2 eV from measured ones on average."}, "notes": ["The remaining notes are on the crystal's structure and ground state.", "r²SCAN puts Cu's and Ag's filled d levels too high, so such a compound's gap is typically 0.6 to 1.1 eV too narrow, and can close."], "caution": "Some of these results are doubtful; see the notes after them.", "structure": {"cell": {"a": 10.436, "b": 5.014, "c": 5.116, "beta": 118.37}, "sites": [["Cu", "4c", 0.1335, 0, 0.8728], ["B", "4c", 0.1283, 0.5226, 0.3879], ["Se", "2a", 0, 0.3104, 0], ["S", "2b", 0, 0.7168, 0.5], ["S", "4c", 0.2499, 0.7674, 0.3059]], "relaxed_in": "r²SCAN", "starting_structure": "a calculated one from the Open Quantum Materials Database"}, "values": {"host_band_gap_eV": 2.89, "stable_charges": [2, 0, -1, -2], "further_charges_may_be_stable": true, "transition_levels": [{"charges": "+2/0", "above_valence_band_eV": 0.97, "below_conduction_band_eV": 1.92}, {"charges": "0/-1", "above_valence_band_eV": 1.64, "below_conduction_band_eV": 1.25}, {"charges": "-1/-2", "above_valence_band_eV": 2.42, "below_conduction_band_eV": 0.47}]}, "ground_state": {"method": "r²SCAN", "program": "our DFT code", "energy_above_hull_meV_per_atom": 21, "magnetic_order": "none"}, "notes_on_the_results": {"notes": ["Charges from +2 to −4 were calculated, in a supercell of 64 atoms whose images lie 10.2 Å apart. There, at one mean-value k-point, away from Γ, VASP relaxed 21 defect structures with PBEsol, and then, with r²SCAN, the best at each charge that the defect held. A relaxation stops, often at its first step in the second functional, once it is predicted to gain under 4 meV more in the first or 8 meV in the second, and that gain is counted. One that runs out of steps may have up to 50 meV left. The size correction (after Kumagai and Oba) uses a static permittivity of 9.2 to 9.5 by axis. Of two sites it is on the one that is lowest at a charge of +2, by 0.13 eV in PBEsol. Its other charges were started only there, and on another site its levels may differ.", "VASP then ran DD-RSH-CAM on six of the defect's structures and on the perfect cell, with the atoms held. Those are the states that were stable in r²SCAN or might become so, and the hybrid hasn't tested any other charge. The valence-band top is the perfect cell's highest level, moved by r²SCAN's step from its k-point to the true top, and the gap of 2.9 eV is DD-RSH-CAM's by our DFT code. DD-RSH-CAM's share of exact exchange falls from 100% at short range to 12% at long range, which is the inverse of the crystal's electronic permittivity, and is half way between at 0.3 Å. In our tests DD-RSH-CAM gives Cu₂O its measured gap, but makes those of CuCl, CuBr and CuI 0.5 to 0.8 eV too wide.", "The study in r²SCAN has these doubts. A charge more negative than −2 would be unusual for this defect, and isn't counted. Whether a charge more negative than −2 is stable isn't known, since that turns on an energy that this method can't give. The hybrid ran only on its structures, so a level beside a charge of −3 isn't settled here either.", "As the Fermi level rises through the gap, the defect's charge seems to go from +2 to 0, then −1, then −2, then −3. (+2/0) lies 0.97 eV above the valence-band top and 1.92 eV below the conduction-band bottom. It takes more than one electron at once (negative U), and there the charge +1 lies 0.27 eV higher. (0/−1) lies 1.64 eV above the valence-band top and 1.25 eV below the conduction-band bottom. (−1/−2) lies 2.42 eV above the valence-band top and 0.47 eV below the conduction-band bottom. (−2/−3) isn't settled, and came out 2.52 eV above the valence-band top and 0.37 eV below the conduction-band bottom.", "Counting from the valence-band top, the study from r²SCAN's energies, in HSE06's gap of 2.6 eV, has (+2/0) at 0.46 eV; (0/−1) at 1.59 eV; (−1/−2) at 1.94 eV; (−2/−3) at 2.04 eV. That puts (+2/0) 2.11 eV, (0/−1) 0.98 eV, (−1/−2) 0.63 eV and (−2/−3) 0.53 eV below HSE06's conduction-band bottom. Not all of that study's levels are settled.", "At a charge of +2, its 2 nearest B (at first 1.95 Å away) move about 0.7 Å outwards, and its 2 nearest Cu (at first 2.28 Å away) move about 0.45 Å outwards. At a charge of 0, one Cu atom nearby moves 2.1 Å, into the empty site, and then has 2 B at 2.11 to 2.18 Å and 2 Cu at 2.34 to 2.71 Å, while one other Cu atom moves 1.4 Å towards the site. At a charge of −1, with one unpaired electron and 59% of the atoms' spin on two B and one Cu, one Cu atom nearby moves 2.0 Å, into the empty site, and then has 2 B at 2.05 to 2.13 Å and 2 Cu at 2.31 to 2.84 Å, while one other Cu atom moves 1.3 Å towards the site. At a charge of −2, one Cu atom nearby moves 1.9 Å, and then has 1 B at 1.94 Å, 1 S at 2.32 Å and 1 Cu at 2.34 Å. At a charge of −3, with one unpaired electron and 43% of the atoms' spin on one B, one B atom nearby moves 2.4 Å, into the empty site, and then has 1 B at 1.64 Å and 2 Cu at 1.88 to 1.98 Å.", "At a charge of 0, DD-RSH-CAM leaves a force of 0.8 eV/Å, net of any in the perfect cell, on an atom, so that state might gain up to some tenths of an eV by relaxing.", "At a charge of −3 the defect has more electrons than its kind usually holds. The extra electrons may be trapped on the host's atoms beside it, and no run shows whether they would be lower if trapped far away.", "At a charge of 0 and −1 it has in effect become Cu on S's site beside a vacancy of Cu. At a charge of −3 it has in effect become B on S's site beside a vacancy of B. No barrier to that change was calculated, so a plain vacancy may persist, with other levels. Only the nearest neighbours are listed, so longer bonds may be left out."]}, "run_times": {"this_property": ["Our DFT code, r²SCAN DFPT permittivity and Born charges with their ground state (8 atoms, 128 k-points, further k-points of its own for the field's response): 28 s on 4 vCPUs (AMD EPYC 9R45).", "Our DFT code, RPA@r²SCAN dielectric matrix at one q-point with its ground state (8 atoms, 6 k-points, 1,057 empty bands, 150 eV screening cutoff): 28 s on 16 vCPUs (AMD EPYC).", "Our DFT code, DD-RSH-CAM single point (8 atoms, 75 k-points): 41 s on 16 vCPUs (AMD EPYC).", "Our DFT code, DD-RSH-CAM's screened stand-in single point with band energies (8 atoms, 75 k-points, bands at 3 k-points): 59 s on 16 vCPUs (AMD EPYC).", "Our DFT code, r²SCAN single point (8 atoms, 75 k-points): 9 s on 4 vCPUs (AMD EPYC).", "Our DFT code, HSE06 single point with band energies (8 atoms, 75 k-points, bands at 3 k-points): 45 s on 16 vCPUs (AMD EPYC).", "Our DFT code, r²SCAN single point with band energies (8 atoms, 180 k-points, bands at 4 k-points): 15 s on 4 vCPUs (AMD EPYC).", "Our DFT code, r²SCAN DFPT Γ-point phonons, permittivity and Born charges with their ground state (8 atoms, 128 k-points, further k-points of its own for the field's response): 28 s on 16 vCPUs (AMD EPYC).", "pydefect, finite-size charge corrections, 29 runs: 2 to 3 s each on 4 vCPUs, summing to 77 s.", "Its runs, timed or not, include those on the perfect crystal, and the semilocal search for the defect's structures."]}}